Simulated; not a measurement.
{"formula": "BP", "space_group": "F-43m", "property": "the optical frequencies, with the atoms that move in each", "method": {"name": "lattice dynamics at Γ, starting from the crystal as relaxed in r²SCAN-L", "program": "VASP 6.6.1", "run_in": "r²SCAN-L", "as_run": ["VASP calculated the vibrations at Γ from displacements in r²SCAN-L, for the relaxed crystal."], "in_general": "The harmonic frequencies at the zone centre of the primitive cell are calculated in the ground state's own method and magnetic order, for a metal or an insulator. They leave out the longitudinal shift, anharmonicity and the rest of the zone, so they can't show that a crystal is stable. Against 15 or more crystals' measurements, r²SCAN's and HSE06's highest frequency was typically 2 or 3% off, more if soft. Our DFT code gives the force constants, or VASP the forces on displaced atoms, from which our own scripts take them. The scripts impose the crystal's symmetry and the acoustic sum rule, and find the modes."}, "notes": ["VASP calculated the vibrations at Γ from displacements in r²SCAN-L, for the relaxed crystal."], "structure": {"cell": {"a": 4.54}, "sites": [["B", "4a", 0, 0, 0], ["P", "4c", 0.25, 0.25, 0.25]], "relaxed_in": "r²SCAN-L", "starting_structure": "a measured one from the Crystallography Open Database"}, "values": {"lowest_optical_vibration_at_Γ_in_cm⁻¹": 802, "highest_vibration_at_Γ_without_the_longitudinal_shift_in_cm⁻¹": 802}, "notes_on_the_results": {"notes": ["Optical vibrations at Γ in cm⁻¹: 802 (×3). Its kinetic energy is 74% B and 26% P. In a polar crystal these are the transverse frequencies.", "Each element's frequency in cm⁻¹, if one of its atoms moved in every primitive cell, all in step, with the other atoms held, as a root mean square over sites and directions: B 691 and P 408. That leaves out the forces between an atom and its own copies, the nearest 3.2 Å away, so an atom that moved alone could be far faster. The root mean square of all the frequencies at Γ, with the three acoustic ones as zero, is 567 cm⁻¹."]}, "run_times": {"this_calculation": ["VASP, r²SCAN-L forces in one displaced cell for Γ phonons, 2 runs (2 atoms, 7×7×7 k-mesh): 11 to 12 s each on 16 vCPUs."]}}